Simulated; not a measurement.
{"formula": "Na5MnZr2F15", "space_group": "Cmcm", "property": "band gap", "method": {"name": "HSE06, without phonons or spin–orbit coupling", "program": "dft"}, "notes": ["Excitations within a partly filled d shell can absorb light far below this gap.", "Coordinates of k are in the reciprocal axes of the conventional cell.", "The remaining notes are on the crystal's structure and ground state.", "r²SCAN+U can choose the wrong magnetic order, or give one to a crystal that really has none."], "values": {"band_gap_eV": 5.47, "gap_type": "indirect", "valence_top_at": "zone-boundary point k = (1, 0, 0.5)", "conduction_bottom_at": "zone-boundary point k = (1, 0, 0)", "least_direct_gap_eV": 5.55, "least_direct_gap_at": "zone-boundary point k = (1, 0, 0)", "sizes_of_the_largest_moments_within_atomic_spheres_μB": {"Mn": 4.21}}, "structure": {"cell": {"a": 21.013, "b": 7.667, "c": 7.437}, "sites": [["Na", "4a", 0, 0, 0], ["Na", "8e", 0.2601, 0, 0], ["Na", "8g", 0.1231, 0.2542, 0.25], ["Mn", "4b", 0, 0.5, 0], ["Zr", "8g", 0.1355, 0.7823, 0.25], ["F", "4c", 0, 0.388, 0.25], ["F", "8g", 0.0724, 0.9938, 0.25], ["F", "8g", 0.1614, 0.5241, 0.25], ["F", "8g", 0.1951, 0.9919, 0.25], ["F", "16h", 0.0659, 0.2944, 0.5624], ["F", "16h", 0.1841, 0.2386, 0.5132]], "relaxed_in": "r²SCAN+U (U = 1.7 eV on Mn)", "starting_structure": "a measured one from the Crystallography Open Database"}, "ground_state": {"method": "r²SCAN+U", "program": "dft", "energy_above_hull_meV_per_atom": 5, "band_gap_eV": 4.23, "magnetic_order": "antiferromagnetic"}, "notes_on_the_results": {"on_the_method": {"known_error": "We have no test on such salts of divalent manganese, and in our tests on ten ionic halides without moments, to which it gave 4 to 6 eV, HSE06 was 1.1 to 2.6 eV narrower than the measured band gap."}}, "run_times": {"this_property": ["HSE06 single point with band energies (46 atoms, 15 k-points, bands at 5 k-points, spin-polarised): 64 s on 32 vCPUs (AMD EPYC)."]}}